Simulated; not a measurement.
{"formula": "SbTeI", "space_group": "C2/m", "property": "relaxed structure and ground state", "method": {"name": "B3LYP", "program": "dft", "in_general": "The crystal is relaxed with density functional theory in a plane-wave PAW code, using B3LYP, a hybrid functional that was fitted to molecules, with a fifth of exact exchange, with spin. DFT starts from a learned potential's guess (PET-MAD or PET-OMat) where that lies near the starting structure, and from the starting structure too where the guess goes far. A few collinear magnetic orders are tried wherever a moment survives, and the relaxation keeps the starting symmetry unless such an order lowers it. All this is at 0 K, for perfectly ordered crystals, without zero-point energy, spin–orbit coupling, a Hubbard U or long-range dispersion forces. Here r²SCAN relaxes each crystal first and searches its magnetic orders. B3LYP then relaxes it again on a coarser k-mesh, and its energy is corrected to the usual mesh by the change that r²SCAN shows between the two. In HSE06, where we tested it, that leaves an error of about 2 meV per atom in an insulator, and up to 20 in a metal. Where both functionals give a crystal no moments and a gap of over 0.15 eV, and r²SCAN shows that the coarser mesh displaces its structure, that is corrected in the same way.", "caveats": ["Spin–orbit coupling, which is left out, may narrow this gap. In our tests on 207 iodides, pooled over methods from PBE and r²SCAN to hybrids and G₀W₀, it took 0.2 eV off the gap in the median, and up to 0.5.", "It is sometimes given in P-1, a subgroup of this structure's C2/m."]}, "caution": "Some of these results are doubtful; see the notes after them.", "structure": {"cell": {"a": 20.536, "b": 4.41, "c": 12.503, "beta": 141.58}, "sites": [["Sb", "4i", 0.1295, 0, 0.2708], ["Te", "4i", 0.2156, 0, 0.591], ["I", "4i", 0.4627, 0, 0.1336]], "relaxed_in": "B3LYP", "starting_structure": "a measured one from the Crystallography Open Database", "before_relaxation": {"space_group": "C2/m", "cell": {"a": 13.676, "b": 4.228, "c": 9.194, "beta": 128.59}, "sites": [["Sb", "4i", 0.1342, 0, 0.2534], ["Te", "4i", 0.174, 0, 0.5944], ["I", "4i", 0.4184, 0, 0.1365]]}}, "values": {"volume_Å3_per_atom": 58.64, "density_g_per_cm3": 3.55, "band_gap_eV": 2.01, "least_direct_gap_eV": 2.2, "magnetic_order": "none"}, "measured": ["The calculation began from the structure of COD 1008205 (Ibanez et al., Journal of Solid State Chemistry, 1983, doi:10.1016/0022-4596(83)90082-8)."], "notes_on_the_results": {"notes": ["Relaxed SbTeI: space group C2/m, 6 atoms in the primitive cell, 58.64 Å³ per atom, 3.55 g/cm³", "Neighbours: Sb has 3 Te (1 at 2.84 and 2 at 3.06 Å) and 2 I at 3.21 Å [SbTe₃I₂ square pyramid]. Te has 3 Sb (1 at 2.84 and 2 at 3.06 Å). I has 2 Sb at 3.21 Å (87° apart).", "The strongest bonds, judged by their lengths, form chains, and the shortest contact between those is Sb–Sb at 4.21 Å.", "Elemental Sb couldn't be calculated in B3LYP, so there is no formation energy.", "Magnetism: no moments.", "r²SCAN had relaxed the crystal to 37.79 Å³ per atom.", "Band gap (B3LYP): 2.01 eV, indirect, from a point near k = (0.5, 0.1, −0.25) to the zone-boundary point k = (0, 0, 0.5). The least direct gap is 2.20 eV, at the zone-boundary point k = (1, 0, −0.5). Spin–orbit coupling, which is left out, may narrow this gap. In our tests on 207 iodides, pooled over methods from PBE and r²SCAN to hybrids and G₀W₀, it took 0.2 eV off the gap in the median, and up to 0.5. On this structure r²SCAN's gap is 1.26 eV, and its least direct gap is 1.47 eV. Here k is in the reciprocal axes of the conventional cell."], "on_the_method": {"caveats": ["Its layers, chains or molecules are all but unbound in this functional, so its volume probably depends on where the relaxation stopped."]}}, "run_times": {"this_calculation": ["r²SCAN single point, 3 runs (6 atoms): from 13 s (24 k-points) to 35 s (160 k-points) on 4 vCPUs, summing to 64 s.", "r²SCAN relaxation (6 atoms, 81 k-points, 11 steps): 56 s on 4 vCPUs (AMD EPYC).", "r²SCAN relaxation (6 atoms, 200 k-points, 3 steps): 10 s on 16 vCPUs (AMD EPYC).", "B3LYP relaxation, 2 runs (6 atoms, 24 k-points): 13 min (22 steps) and 23 min (14 steps) on 16 vCPUs.", "r²SCAN single point with band energies, 2 runs (6 atoms, 30 k-points): 19 s (bands at 25 k-points) and 28 s (bands at 51 k-points) on 4 vCPUs (Intel Xeon).", "B3LYP single point with band energies (6 atoms, 54 k-points, bands at 3 k-points): 1.8 min on 16 vCPUs (AMD EPYC).", "Together these used 10 vCPU-hours."]}}